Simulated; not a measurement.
{"formula": "Ba2Pd3Ga4Sn", "space_group": "P-4m2", "property": "orbital make-up of the electronic states", "method": {"name": "r²SCAN, with Löwdin's projections of the states", "program": "our DFT code", "known_error": "In our tests on 61 crystals, our DFT code and VASP agreed within 0.05 eV on a centre and 1 point on a share nine times in ten, but another choice of orbitals often changes a share by 10 to 60% of itself, and typically moves a centre by 0.1 eV, or by 0.3 for an early metal's d and 0.7 for a metal's p."}, "notes": ["Our DFT code projects the states on free atoms' orbitals, made orthogonal by Löwdin's method, and our own script averages over energy, so counts and shares are approximate.", "A shell's centre is the mean energy of the middle 80% of its filled states, over all its element's atoms, and its marks are the means around their 10% and 90% points. Its count includes its share of the bonds, so a formally empty shell has one too.", "Energies are from the Fermi level, and states are counted down to −12 eV, or −17 for Ba 5p, Ga 4s, Ga 4p, Sn 5s and Sn 5p. A shell may have gaps between its marks, so its centre is a mean and needn't be a level. Weight in a distant band can pull a mark far out, and the centre too.", "Densities of states are of both spins, and are converged to about 5%, except beside narrow peaks and in dips. Those at the Fermi level are averaged over about 0.1 eV, so beside a steep edge they take in its tail.", "The rest of the states lies in shells that aren't named, such as most elements' outer s, or in no orbital, as between the atoms. Most metals' empty p shells aren't projected on, so their neighbours' counts and shares take in part of that weight.", "The empty d shell of Ba is projected on for the shares, and not for the counts.", "The d shell of Ba is wide enough to take in part of the neighbours' states, so its weight at the Fermi level can be too high.", "These states are calculated without spin–orbit coupling, which would split Ba 5p and Sn 5p."], "structure": {"cell": {"a": 4.507, "c": 10.958}, "sites": [["Ba", "2g", 0, 0.5, 0.2574], ["Pd", "1a", 0, 0, 0], ["Pd", "2g", 0, 0.5, 0.6161], ["Ga", "1c", 0.5, 0.5, 0.5], ["Ga", "1d", 0, 0, 0.5], ["Ga", "2g", 0, 0.5, 0.8563], ["Sn", "1b", 0.5, 0.5, 0]], "relaxed_in": "r²SCAN", "starting_structure": "a calculated one from the Alexandria database"}, "values": {"filled_shells": {"Ba 5p": {"electrons_per_atom": 5.9, "centre_eV": -13.43, "lower_mark_eV": -13.6, "upper_mark_eV": -12.2}, "Pd 4d": {"electrons_per_atom": 9.4, "centre_eV": -3.09, "lower_mark_eV": -4.3, "upper_mark_eV": -1.9}, "Ga 4s": {"electrons_per_atom": 1.4, "centre_eV": -6.11, "lower_mark_eV": -8.6, "upper_mark_eV": -1.5}, "Ga 4p": {"electrons_per_atom": 2.2, "centre_eV": -2.7, "lower_mark_eV": -7.7, "upper_mark_eV": -0.3}, "Sn 5s": {"electrons_per_atom": 1.3, "centre_eV": -7.62, "lower_mark_eV": -9.6, "upper_mark_eV": -2.7}, "Sn 5p": {"electrons_per_atom": 2.8, "centre_eV": -3.31, "lower_mark_eV": -7.4, "upper_mark_eV": -0.7}}, "states_at_the_fermi_level_per_eV_per_atom": 0.55, "mean_states_per_eV_per_atom_in_ranges_from_the_fermi_level": {"−1.5 to 0 eV": 0.44, "−0.3 to 0 eV": 0.56, "0 to 0.3 eV": 0.57, "0 to 1.5 eV": 0.43}, "shares_at_the_fermi_level_percent": {"Ga 4p": 49, "Ba 5d": 22, "Pd 4d": 13, "Ga 4s": 4, "Sn 5p": 4, "Sn 5s": 1, "the rest": 7}, "states_at_the_fermi_level_per_eV_per_atom_of_its_element": {"Ba 5d": 0.6, "Pd 4d": 0.24, "Ga 4s": 0.054, "Ga 4p": 0.68, "Sn 5s": 0.057, "Sn 5p": 0.21}}, "ground_state": {"method": "r²SCAN", "program": "our DFT code", "energy_above_hull_meV_per_atom": 74, "magnetic_order": "none"}, "notes_on_the_results": {"notes": ["Within 1.5 eV of the Fermi level the density of states, per eV and atom and averaged over about 0.1 eV, is highest (0.57) at +0.25 eV. Within 1.5 eV of the Fermi level it is lowest (0.29) at +1.45 eV."]}, "run_times": {"this_property": ["Our DFT code, r²SCAN single point with density of states, 2 runs (10 atoms, 256 k-points, 1,350-point k-mesh for the density of states): 37 to 38 s each on 16 vCPUs (AMD EPYC).", "Of these, the runs added for the analysis of the shells (methods run: r²SCAN) used 10 vCPU-minutes.", "Of these, the runs added for the analysis of the Fermi level (methods run: r²SCAN) used 9.9 vCPU-minutes.", "A calculation may also rest on runs that weren't added for it."]}}